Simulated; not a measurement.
{"formula": "Ba3Zn3(TeO6)(PO4)2", "space_group": "P321", "property": "phonon spectrum", "method": {"name": "harmonic phonons by finite displacements in r²SCAN", "program": "The DFT code for the forces and phonopy 4.13 for the interpolation, with our own scripts for the force constants and sums", "known_error": "In our tests of r²SCAN on insulators without moments, the highest optical frequency at Γ, without any longitudinal shift, was typically 1.3% from the measured one (91 crystals) and the entropy at 298 K 1.2% (62), with nine in ten within about 6 and 4%, but one soft polar mode was 30% too low."}, "notes": ["The force constants are from frozen waves at 4 distinct wavevectors, on a superlattice that is at least 10 Å across.", "The LO–TO splitting is from Born charges and ε∞ found by perturbation theory with r²SCAN.", "The optical frequencies at Γ are without the shift of the longitudinal modes.", "The sums over the modes are given whether or not the crystal survives to each temperature, and leave out anharmonicity and thermal expansion.", "An instability between the calculated wavevectors could be missed, as could a weak one to a uniform strain.", "The Debye temperature is that of a Debye spectrum with the same mean frequency, and can lie far from the usual one, which rests on the sound waves.", "The dispersion's lines are in the reciprocal axes of the conventional cell, and run from Γ up to the wave that doubles the primitive cell. A point with * is interpolated, which is least sure for the lowest branches, and can make a real mode imaginary. At ζ = 0 the longitudinal modes have their shift for that direction.", "The values leave out spin–orbit coupling.", "The remaining notes are on the crystal's structure and ground state.", "The gap in r²SCAN is typically 20 to 30% too narrow, by our tests."], "values": {"has_imaginary_modes": false, "highest_frequency_cm-1": 1108, "optical_frequencies_at_gamma_cm-1": [63, 81, 81, 82, 88, 88, 92, 98, 98, 114, 114, 114, 127, 127, 136, 152, 166, 166, 169, 171, 171, 176, 186, 186, 195, 200, 238, 238, 243, 243, 262, 262, 277, 333, 342, 342, 424, 424, 425, 425, 464, 464, 503, 527, 527, 541, 549, 549, 577, 577, 587, 595, 628, 628, 640, 690, 690, 717, 947, 950, 992, 992, 1029, 1029, 1054, 1064], "highest_longitudinal_frequency_at_gamma_cm-1": 1099, "frequencies_at_zone_boundary_cm-1": {"L": [44, 64, 69, 70, 76, 83, 84, 94, 98, 102, 104, 106, 114, 116, 126, 132, 136, 136, 148, 150, 161, 166, 169, 170, 171, 176, 195, 199, 209, 211, 228, 242, 250, 258, 261, 274, 295, 357, 358, 424, 430, 432, 436, 471, 473, 514, 530, 532, 536, 550, 552, 554, 555, 591, 603, 636, 645, 664, 685, 687, 737, 948, 949, 991, 1004, 1017, 1031, 1079, 1090], "M": [47, 48, 51, 64, 66, 75, 80, 87, 88, 93, 97, 102, 108, 120, 121, 128, 131, 137, 139, 148, 156, 170, 175, 183, 188, 191, 193, 205, 206, 238, 240, 246, 253, 259, 275, 285, 333, 344, 346, 420, 422, 428, 433, 464, 465, 503, 534, 538, 541, 548, 569, 576, 577, 588, 593, 633, 639, 645, 690, 697, 716, 948, 949, 990, 1010, 1029, 1058, 1061, 1063], "A": [61, 61, 70, 70, 74, 86, 88, 88, 98, 99, 99, 106, 123, 123, 124, 134, 134, 137, 137, 155, 155, 161, 161, 164, 177, 177, 194, 205, 209, 209, 236, 247, 247, 258, 258, 271, 295, 357, 357, 422, 422, 433, 433, 476, 476, 515, 530, 530, 534, 549, 549, 555, 555, 586, 608, 637, 637, 683, 683, 685, 738, 948, 950, 991, 991, 1024, 1024, 1071, 1108]}, "dispersion_cm-1": {"(ζ, 0, 0)": {"ζ = 0": [0, 0, 0, 63, 81, 82, 82, 88, 88, 92, 98, 98, 114, 114, 115, 127, 136, 142, 152, 166, 169, 170, 171, 176, 186, 186, 195, 200, 200, 238, 239, 243, 261, 262, 276, 277, 333, 342, 349, 424, 424, 425, 428, 464, 464, 503, 527, 541, 543, 549, 563, 577, 583, 587, 595, 628, 640, 648, 690, 699, 717, 947, 950, 992, 1010, 1029, 1054, 1061, 1064], "ζ = 1/4*": [28, 32, 46, 62, 76, 78, 81, 85, 87, 91, 96, 102, 111, 113, 119, 129, 134, 137, 149, 158, 162, 171, 173, 180, 187, 189, 197, 199, 204, 238, 240, 244, 257, 261, 275, 282, 333, 343, 348, 422, 422, 427, 431, 464, 465, 503, 530, 540, 542, 549, 566, 577, 581, 588, 594, 630, 639, 647, 690, 698, 717, 947, 950, 991, 1011, 1029, 1056, 1061, 1064], "ζ = 1/2": [47, 48, 51, 64, 66, 75, 80, 87, 88, 93, 97, 102, 108, 120, 121, 128, 131, 137, 139, 148, 156, 170, 175, 183, 188, 191, 193, 205, 206, 238, 240, 246, 253, 259, 275, 285, 333, 344, 346, 420, 422, 428, 433, 464, 465, 503, 534, 538, 541, 548, 569, 576, 577, 588, 593, 633, 639, 645, 690, 697, 716, 948, 949, 990, 1010, 1029, 1058, 1061, 1063]}, "(ζ, ζ, 0)": {"ζ = 0": [0, 0, 0, 63, 81, 82, 82, 88, 88, 92, 98, 98, 114, 114, 115, 127, 136, 142, 152, 166, 169, 170, 171, 176, 186, 186, 195, 200, 200, 238, 239, 243, 261, 262, 276, 277, 333, 342, 349, 424, 424, 425, 428, 464, 464, 503, 527, 541, 543, 549, 563, 577, 583, 587, 595, 628, 640, 648, 690, 699, 717, 947, 950, 992, 1010, 1029, 1054, 1061, 1064], "ζ = 1/3*": [39, 39, 52, 68, 69, 69, 83, 87, 87, 96, 104, 104, 115, 117, 117, 131, 131, 132, 140, 152, 152, 172, 172, 172, 191, 191, 204, 204, 205, 239, 239, 243, 258, 258, 267, 290, 332, 345, 345, 420, 424, 424, 436, 464, 464, 503, 537, 537, 541, 546, 569, 577, 577, 591, 591, 638, 638, 639, 693, 693, 716, 949, 949, 988, 1021, 1021, 1060, 1060, 1062], "ζ = 1/2": [47, 48, 51, 64, 66, 75, 80, 87, 88, 93, 97, 102, 108, 120, 121, 128, 131, 137, 139, 148, 156, 170, 175, 183, 188, 191, 193, 205, 206, 238, 240, 246, 253, 259, 275, 285, 333, 344, 346, 420, 422, 428, 433, 464, 465, 503, 534, 538, 541, 548, 569, 576, 577, 588, 593, 633, 639, 645, 690, 697, 716, 948, 949, 990, 1010, 1029, 1058, 1061, 1063]}, "(0, 0, ζ)": {"ζ = 0": [0, 0, 0, 81, 81, 81, 88, 88, 89, 92, 98, 98, 114, 114, 114, 127, 127, 139, 152, 166, 166, 169, 171, 171, 181, 186, 186, 195, 236, 238, 238, 243, 243, 262, 262, 277, 338, 342, 342, 424, 424, 425, 425, 464, 464, 515, 527, 527, 541, 549, 549, 577, 577, 595, 604, 628, 628, 690, 690, 690, 717, 947, 950, 992, 992, 1029, 1029, 1064, 1099], "ζ = 1/4*": [44, 46, 70, 74, 75, 85, 87, 89, 91, 99, 102, 105, 110, 111, 117, 123, 130, 137, 151, 157, 160, 164, 169, 169, 185, 189, 193, 199, 203, 229, 230, 244, 249, 258, 262, 274, 322, 350, 352, 420, 421, 429, 435, 458, 482, 514, 523, 532, 538, 549, 550, 565, 567, 588, 607, 632, 633, 685, 686, 689, 730, 947, 950, 990, 994, 1025, 1027, 1068, 1104], "ζ = 1/2": [61, 61, 70, 70, 74, 86, 88, 88, 98, 99, 99, 106, 123, 123, 124, 134, 134, 137, 137, 155, 155, 161, 161, 164, 177, 177, 194, 205, 209, 209, 236, 247, 247, 258, 258, 271, 295, 357, 357, 422, 422, 433, 433, 476, 476, 515, 530, 530, 534, 549, 549, 555, 555, 586, 608, 637, 637, 683, 683, 685, 738, 948, 950, 991, 991, 1024, 1024, 1071, 1108]}}, "density_of_states": {"bin_width_cm-1": 100, "percent_of_modes": [15, 25, 12, 4, 9, 14, 8, 1, 0, 5, 7, 0]}, "mean_frequency_cm-1": 388, "mean_frequency_by_element_cm-1": {"Ba": 102, "Zn": 183, "P": 637, "Te": 254, "O": 467}, "debye_temperature_of_the_mean_frequency_K": 743, "widest_gap_cm-1": 209, "branch_groups": [{"branches": 39, "range_cm-1": [0, 358], "kinetic_energy_percent": {"O": 44, "Ba": 23, "Zn": 22}}, {"branches": 4, "range_cm-1": [420, 438], "kinetic_energy_percent": {"O": 98}}, {"branches": 2, "range_cm-1": [457, 484], "kinetic_energy_percent": {"O": 92}}, {"branches": 1, "range_cm-1": [503, 515], "kinetic_energy_percent": {"O": 93}}, {"branches": 9, "range_cm-1": [522, 608], "kinetic_energy_percent": {"O": 79, "P": 16}}, {"branches": 5, "range_cm-1": [628, 699], "kinetic_energy_percent": {"O": 93}}, {"branches": 1, "range_cm-1": [716, 738], "kinetic_energy_percent": {"O": 96}}, {"branches": 2, "range_cm-1": [947, 950], "kinetic_energy_percent": {"O": 100}}, {"branches": 6, "range_cm-1": [988, 1108], "kinetic_energy_percent": {"O": 57, "P": 42}}], "zero_point_energy_meV_per_atom": 72.1, "vibrational_free_energy_meV_per_atom": {"50 K": 72, "100 K": 69, "200 K": 58, "298 K": 38, "600 K": -55, "1000 K": -233}, "vibrational_entropy_J_per_K_mol_atoms": {"50 K": 2.3, "100 K": 7.0, "200 K": 15.4, "298 K": 22.1, "600 K": 36.5, "1000 K": 48.4}, "isochoric_heat_capacity_J_per_K_mol_atoms": {"50 K": 4.5, "100 K": 9.3, "200 K": 15.0, "298 K": 18.3, "600 K": 22.5, "1000 K": 24.0}, "isochoric_specific_heat_at_298_K_J_per_g_K": 0.412, "mean_on_site_force_constant_N_per_m": {"Ba": 103, "Zn": 183, "P": 998, "Te": 740, "O": 278}, "rms_displacement_along_one_axis_at_298_K_Å": {"Ba": 0.094, "Zn": 0.092, "P": 0.078, "Te": 0.079, "O": 0.11}, "rms_displacement_along_one_axis_at_0_K_Å": {"Ba": 0.038, "Zn": 0.044, "P": 0.041, "Te": 0.032, "O": 0.062}, "rms_displacement_by_axis_at_298_K_Å": {"Ba": {"c": 0.096, "perpendicular to c": 0.092}, "Zn": {"c": 0.081, "perpendicular to c": 0.097}, "P": {"c": 0.077, "perpendicular to c": 0.078}, "Te": {"c": 0.067, "perpendicular to c": 0.084}, "O": {"c": 0.102, "perpendicular to c": 0.113}}}, "structure": {"cell": {"a": 8.486, "c": 5.294}, "sites": [["Ba", "3e", 0.438, 0, 0], ["Zn", "3f", 0.7657, 0, 0.5], ["P", "2d", "1/3", "2/3", 0.535], ["Te", "1a", 0, 0, 0], ["O", "2d", "1/3", "2/3", 0.2463], ["O", "6g", 0.0982, 0.2164, 0.207], ["O", "6g", 0.1879, 0.7069, 0.645]], "relaxed_in": "r²SCAN", "starting_structure": "a measured one from the Crystallography Open Database"}, "ground_state": {"method": "r²SCAN", "program": "dft", "energy_above_hull_meV_per_atom": 0, "magnetic_order": "none"}, "notes_on_the_results": {"notes": ["The zone's boundary is listed only where a wave doubles the cell. The softest mode there has 55% of its kinetic energy on Ba, 22% on Te and 18% on O, and moves the atoms mostly perpendicular to c."]}, "run_times": {"this_property": ["r²SCAN single point (23 atoms, 72 k-points): 26 s on 4 vCPUs (AMD EPYC).", "r²SCAN single point, 109 runs: from 15 s (23 atoms, 72 k-points) to 49 s (46 atoms, 36 k-points) on 16 vCPUs (AMD EPYC), summing to 52 min.", "r²SCAN DFPT permittivity and Born charges with their ground state (23 atoms, 36 k-points, further k-points of its own for the field's response): 27 s on 16 vCPUs (AMD EPYC).", "phonopy, phonon spectrum and thermal properties from given force constants (23 atoms): 17 s on 4 vCPUs (Intel Xeon).", "phonopy, phonon density of states from given force constants (23 atoms): 6 s on 4 vCPUs (Intel Xeon).", "phonopy, phonon dispersion from given force constants (23 atoms): 2 s on 4 vCPUs (Intel Xeon).", "Together these used 14 vCPU-hours."]}}